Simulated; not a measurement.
{"formula": "La4Fe", "space_group": "Fdd2", "property": "relaxed structure and formation energy", "method": {"name": "r²SCAN", "program": "dft", "known_error": "On magnetic metals in our tests, it missed measured formation enthalpies by 0.08 eV per atom and volumes by 2% on average. Its competing phases and elements may have used any of our builds. Put on one zero, their energies agreed within 0.13 meV per atom in nine of ten, but about one magnetic run in fifty ended in another state."}, "notes": ["A learned potential took the relaxation's first steps, and DFT finished it. No distortion of lower symmetry was looked for, except any that an order of spins or orbitals brings, so the crystal may be unstable against one.", "The hull is built from a list of measured and predicted phases of these elements, in the same method. Most of those were relaxed by a learned potential and then loosely by DFT, which in a few left the potential's cell as it was.", "In our tests the cohesive energies of 22 transition metals missed by 0.4 eV per atom on average, and a compound carries its elements' errors in proportion.", "The states at the Fermi level are averaged over about 0.1 eV.", "A label such as La1 counts that element's sites, in the structure's order.", "Our list of phases has no other structure of this formula, so none was compared.", "r²SCAN puts the magnetic metals Cr, Fe and Co too low in energy beside many of their compounds, so one that has been made can seem unstable, most of all where that element is among its competing phases. In our tests, the formation energies of CoSb, Co₂P, Zr₂Co, HfCo₂, FeGe, FeSi and Cr₃Si lay about 0.1 to 0.2 eV per atom above measured ones, but those of Pt's alloys with Cr or Fe (CrPt₃, FePt, FePt₃ and Fe₃Pt) lay about as far below."], "caution": "Some of these results are doubtful; see the notes after them.", "values": {"formation_energy_eV_per_atom": 0.147, "energy_above_hull_meV_per_atom": 147, "cohesive_energy_eV_per_atom": 3.93, "band_gap_eV": 0.0, "states_at_fermi_level_per_eV_per_atom": 0.9, "unenhanced_sommerfeld_coefficient_mJ_per_K2_per_mol_of_atoms": 2.13, "density_g_per_cm3": 5.88, "volume_Å3_per_atom": 34.54, "magnetic_order": "ferromagnetic", "kind_of_order_is_decided_in_this_method": true, "net_moment_μB_per_formula_unit": 0.24, "dimensions_of_bonding": 3, "is_polar": true, "nearest_neighbours_Å": {"La–Fe": 2.3}, "neighbours": {"La1": "2 Fe at 2.93 and 3.05 Å (117° apart) and 11 La at 3.43 to 4.07 Å", "La2": "1 Fe at 2.30 Å and 11 La at 3.64 to 4.07 Å", "Fe": "6 La (2 at 2.30, 2 at 2.93 and 2 at 3.05 Å, the nearest two 105° apart) [octahedron, uneven bonds, angles 72 to 105°]"}, "lowest_mixture_of_other_formulas": [{"formula": "La", "share_of_atoms": 0.8}, {"formula": "Fe", "share_of_atoms": 0.2}], "energy_above_that_mixture_meV_per_atom": 147}, "structure": {"cell": {"a": 13.012, "b": 13.633, "c": 7.788}, "sites": [["La", "16b", 0.103, 0.0784, 0], ["La", "16b", 0.1143, 0.0771, 0.5151], ["Fe", "8a", 0, 0, 0.6948]], "relaxed_in": "r²SCAN", "before_relaxation": {"source": "a calculated one from the Alexandria database", "space_group": "Fdd2", "cell": {"a": 12.937, "b": 13.52, "c": 7.795}, "sites": [["La", "16b", 0.1097, 0.0816, 0], ["La", "16b", 0.1191, 0.0798, 0.5137], ["Fe", "8a", 0, 0, 0.7121]]}}, "notes_on_the_results": {"notes": ["The formation energy is relative to double hcp La and ferromagnetic bcc Fe.", "DFT often gives a metal weak moments that the real one lacks, so this one's may not be real."]}, "run_times": {"relaxation_and_ground_state": ["The learned potential PET-OMat, first guess at the structure, which DFT may not use (10 atoms): 8 s on 4 vCPUs (AMD EPYC).", "r²SCAN single point, 8 runs (10 atoms): from 29 s (135 k-points, light settings) to 2.2 min (135 k-points, spin-polarised, light settings) on 4 vCPUs (AMD EPYC), summing to 13 min.", "r²SCAN single point, 14 runs (10 atoms, spin-polarised): from 27 s to 2.0 min (both of those: 135 k-points, light settings) on 16 vCPUs (AMD EPYC), summing to 14 min.", "r²SCAN relaxation, 3 runs (10 atoms, spin-polarised): from 2.2 min (5×5×5 k-mesh, 8 steps) to 2.7 min (96 k-points, 9 steps) on 16 vCPUs (AMD EPYC), summing to 7.3 min.", "r²SCAN single point with band energies, 2 runs (10 atoms, 256 k-points, bands at 149 k-points, spin-polarised): 2.4 to 2.9 min each on 16 vCPUs (AMD EPYC).", "Together these used 7.9 vCPU-hours."]}}